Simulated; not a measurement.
{"formula": "AlSb", "crystal": "AlSb", "space_group": "F-43m", "property": "how much a point defect lowers the lattice thermal conductivity", "of": {"defect": "Mo on Al's site", "site": "4a (0, 0, 0)", "charge": 1, "unpaired_electrons": 2, "guest's_distance_from_that_site_in_r²SCAN_Å": 0.03, "masses_amu": {"Mo": 96.0, "Al": 27.0}, "1e20_per_cm3_as_percent_of_the_atoms": 0.3}, "series": ["Defects on Al's site in AlSb, at a charge of +1, as scatterers of heat", "Mo on Al's site in AlSb, at each charge, as a scatterer of heat", "Mo on Al's site in different crystals, at a charge of +1, as a scatterer of heat"], "method": {"programs": "VASP 6.6.1 for the forces, phono3py 4.13 for three-phonon scattering and the Boltzmann equation, FourPhonon 1.3 for four-phonon scattering, and our own scripts for the sum over the three lowest branches, isotope scattering (by Tamura's formula), relaxations, force constants and T-matrix", "steps": ["The defect's spin and starting structure were taken from a separate search of ours in VASP, among several structures. By that search's energies in r²SCAN+rVV10, set against HSE06's band edges, this is its stable charge for Fermi levels from 0 to 0.82 eV above the valence-band top, in a gap of 1.76 eV.", "It was relaxed in r²SCAN in supercells of 64 and 216 sites, and from r²SCAN's structure in HSE06 and in PBEsol in 64, each at that method's own lattice constants, in a uniform background charge, with its spin held. Since one k-point can distort a defect in the small supercell, r²SCAN relaxed it there with 4 symmetric ones, and the force that one alone then leaves was taken out of the other two methods' relaxations. Its distances and stretching constants are given for the large supercell in r²SCAN, and for the small one in the other two. ", "In each of those, force constants were calculated for the guest and its first neighbours, and for any far-moved or spin-bearing atoms and their neighbours, by moves of ±0.02 Å, with symmetry used for equivalent atoms. In r²SCAN's small supercell that was done for the nearest 17 atoms, out to about the second neighbours, and every method takes the outer ones' part from there. HSE06 and PBEsol take the change from the small supercell to the large one from r²SCAN. Further out, to about 12 Å, the change in the force constants comes from the defect's strain and the pure crystal's third-order constants.", "Each phonon's rate of scattering is the T-matrix's, which holds to all orders for one defect in an endless crystal (after Mingo and others, 2010). It's averaged over the defect's orientations, multiplied by the concentration, and added to the phonon's other rates. A rate that is given for a frequency is a weighted mean over the phonons within about 12% of it, each scaled to it as the fourth power (or within about 20% and as the square, for the pure crystal's). So near a sharp resonance it can be far from the rate at that very frequency. Mass and bonds interfere, so their separate parts don't add up to the whole. A resonance here is a frequency at which one scattering channel's phase shift rises through an odd multiple of π/2, where that channel scatters as strongly as it can. It may be sharp or very broad, and is counted only if the shift goes on by at least 0.1π before it falls back. The shifts are found with the crystal's spectrum smoothed over about 0.2% of its highest frequency, so a resonance that needs a sharper feature of that spectrum, such as a flat band's edge, isn't counted. In 200 tests on coarser grids of frequencies and wavevectors, 96% gave the same result within 3%. In the others the lowest resonance moved by up to 60%, or was found on only one grid.", "The pure crystal was relaxed in each method, at 0 K and with no thermal expansion. HSE06's was relaxed in r²SCAN with the hybrid's change in the forces and stress added, as found in a supercell of 64 atoms.", "Its harmonic force constants come from moving each atom by ±0.02 Å, in r²SCAN in a supercell of 216 atoms. HSE06's and PBEsol's are those, plus the method's own difference from r²SCAN in 64 atoms. Each supercell has one k-point, away from Γ, and a cutoff of 420 eV. The dipoles' long-range part has VASP's Born charges in PBEsol, and the electronic permittivity in r²SCAN from our DFT code. It's multiplied by 1.05 in HSE06 and 0.91 in PBEsol, as fitted to their distant force constants.", "Its third- and fourth-order constants were fitted to the forces in small, randomly shaken supercells, in r²SCAN and in PBEsol. HSE06 has no fit of its own. It takes r²SCAN's, with the third order multiplied by 1.04, the ratio of the two methods' cubic forces in one shaken supercell.", "The conductivity is the lattice's alone, with three-phonon, four-phonon and natural isotope scattering, and is a mean over directions unless one is named. Relaxation times were summed over a mesh of 29,791 wavevectors, except in the three lowest branches, which our own script summed over 6,000 distinct ones that crowd towards Γ. There the three- and four-phonon rates are interpolated, with the three-phonon ones near Γ calculated on meshes two and four times as fine. For longer waves than were calculated, both are taken to fall as the square of the frequency. What the full solution of the Boltzmann equation adds to the relaxation times' result was taken from a mesh of 9,261 wavevectors, and the tunnelling between branches was added."], "known_error": "This method missed our pass mark against measurements at 300 K. For 11 impurities that give few free carriers, r²SCAN's added thermal resistivity is typically off by a factor of 1.6, either way, where the mark was 1.5. The worst three are off by 2.5 to 3, and the conductivity itself typically by 22%. Of 21 pairs of their samples that differ clearly, 15 are in the right order. A twelfth impurity gave no result. It's much worse for dopants that give free carriers. For five in Si, 3C-SiC and GaN, the measured added resistivity is typically four times r²SCAN's, and can be far more, probably because the carriers' own scattering is left out. So these values aren't those of a crystal with that many free carriers. The change in the force constants is cut off beyond the nearest atoms, in every method alike. Against r²SCAN's own forces for a frozen sound wave, on ten dopants, that put the bonds' part of the scattering off by about 10% in the middle of the acoustic band, and by a typical factor of 1.5 (2.7 at worst) at the lowest frequencies tested, either way. Against published calculations of 12 defects, r²SCAN's added resistivity is within 40% for nine. For three shallow dopants it's about two to four times smaller than theirs, which we haven't explained."}, "results": {"r²SCAN": {"mean_conductivity_at_300_K_without_free_carriers_W_per_m_K": {"pure": 62.6, "1e17 per cm³": 62.5, "1e18 per cm³": 61.3, "1e19 per cm³": 52.6, "1e20 per cm³": 28.4, "1e21 per cm³": 10.1}, "defects_per_cm3_that_lower_it_by": {"a tenth": 5.5e+18, "half": 7.7e+19}, "with_1e20_defects_per_cm3": {"fall_at_300_K_percent": 55, "added_thermal_resistivity_at_300_K_m_K_per_kW": 19, "conductivity_at_300_K_with_part_of_the_scattering_W_per_m_K": {"the change of mass alone": 39.7, "the change of the bonds alone": 35.4}, "other_conductivities_W_per_m_K": {"at 200 K": {"pure": 104, "with_defects": 38.5}, "at 400 K": {"pure": 42.9, "with_defects": 22.6}, "at 600 K": {"pure": 25.1, "with_defects": 16.0}, "with boundaries that limit free paths to 20 nm, at 300 K": {"pure": 6.33, "with_defects": 4.63}, "with boundaries that limit free paths to 100 nm, at 300 K": {"pure": 17.9, "with_defects": 9.92}, "with boundaries that limit free paths to 1000 nm, at 300 K": {"pure": 42.6, "with_defects": 18.6}}, "below_which_half_of_the_heat_is_carried_by_relaxation_times_at_300_K": {"frequency_THz": {"pure": 1.9}, "free_path_nm": {"pure": 350}}, "mean_scattering_rates_of_phonons_at_300_K_per_ns": {"0.5 THz": {"by_the_defects": 0.075, "by_their_mass_alone": 0.023, "by_their_bonds_alone": 0.052, "in_the_pure_crystal": 1.5}, "1 THz": {"by_the_defects": 1.6, "by_their_mass_alone": 0.58, "by_their_bonds_alone": 0.91, "in_the_pure_crystal": 2.8}, "1.5 THz": {"by_the_defects": 33, "by_their_mass_alone": 11, "by_their_bonds_alone": 7.4, "in_the_pure_crystal": 8.6}, "2 THz": {"by_the_defects": 58, "by_their_mass_alone": 24, "by_their_bonds_alone": 35, "in_the_pure_crystal": 19}, "3 THz": {"by_the_defects": 49, "by_their_mass_alone": 12, "by_their_bonds_alone": 42, "in_the_pure_crystal": 14}}}, "lowest_resonance": "none up to 3.7 THz, below which over 90% of the pure crystal's heat is carried", "the_guest's_neighbours": [{"to": "4 Sb", "distance_Å": 2.69, "stretching_constant_eV_per_Å2": 7.0}], "Al's_neighbours_in_the_pure_crystal": [{"to": "4 Sb", "distance_Å": 2.68, "stretching_constant_eV_per_Å2": 5.0}], "principal_stiffnesses_against_moving_that_atom_alone_eV_per_Å2": {"Mo": [11.4, 11.6, 11.6], "Al in the pure crystal": [8.2, 8.2, 8.2]}}, "PBEsol": {"mean_conductivity_at_300_K_without_free_carriers_W_per_m_K": {"pure": 40.7, "1e17 per cm³": 40.6, "1e18 per cm³": 40.1, "1e19 per cm³": 35.7, "1e20 per cm³": 21.5, "1e21 per cm³": 8.35}, "defects_per_cm3_that_lower_it_by": {"a tenth": 7.7e+18, "half": 1.2e+20}, "with_1e20_defects_per_cm3": {"fall_at_300_K_percent": 47, "added_thermal_resistivity_at_300_K_m_K_per_kW": 22, "conductivity_at_300_K_with_part_of_the_scattering_W_per_m_K": {"the change of mass alone": 29.5, "the change of the bonds alone": 25.3}, "other_conductivities_W_per_m_K": {"at 200 K": {"pure": 68.7, "with_defects": 29.9}, "at 400 K": {"pure": 28.0, "with_defects": 16.8}, "at 600 K": {"pure": 16.6, "with_defects": 11.6}, "with boundaries that limit free paths to 20 nm, at 300 K": {"pure": 5.02, "with_defects": 3.69}, "with boundaries that limit free paths to 100 nm, at 300 K": {"pure": 12.2, "with_defects": 7.26}, "with boundaries that limit free paths to 1000 nm, at 300 K": {"pure": 25.9, "with_defects": 13.4}}, "below_which_half_of_the_heat_is_carried_by_relaxation_times_at_300_K": {"frequency_THz": {"pure": 1.3}, "free_path_nm": {"pure": 400}}, "mean_scattering_rates_of_phonons_at_300_K_per_ns": {"0.5 THz": {"by_the_defects": 0.12, "by_their_mass_alone": 0.029, "by_their_bonds_alone": 0.089, "in_the_pure_crystal": 1.7}, "1 THz": {"by_the_defects": 2.8, "by_their_mass_alone": 0.86, "by_their_bonds_alone": 2.0, "in_the_pure_crystal": 3.1}, "1.5 THz": {"by_the_defects": 73, "by_their_mass_alone": 18, "in_the_pure_crystal": 17}, "2 THz": {"by_the_defects": 53, "by_their_mass_alone": 15, "by_their_bonds_alone": 47, "in_the_pure_crystal": 35}, "3 THz": {"by_the_defects": 18, "by_their_mass_alone": 3.8, "by_their_bonds_alone": 16, "in_the_pure_crystal": 35}}}, "lowest_resonance": {"frequency_THz": 1.6}, "the_guest's_neighbours": [{"to": "4 Sb", "distance_Å": 2.64, "stretching_constant_eV_per_Å2": 7.6}], "Al's_neighbours_in_the_pure_crystal": [{"to": "4 Sb", "distance_Å": 2.67, "stretching_constant_eV_per_Å2": 5.0}], "principal_stiffnesses_against_moving_that_atom_alone_eV_per_Å2": {"Mo": [12.0, 12.3, 12.4], "Al in the pure crystal": [7.9, 7.9, 7.9]}}}, "structure": {"host": {"cell_in_Å": {"r²SCAN": {"a": 6.184}, "PBEsol": {"a": 6.169}}, "sites_in_r²SCAN": [["Al", "4a", 0.0, 0.0, 0.0], ["Sb", "4c", 0.25, 0.25, 0.25]], "starting_structure": "a measured one from the Crystallography Open Database"}, "the_guest's_place_in_r²SCAN_as_fractions_of_the_cell": [0.003, 0.003, 0.997], "nearby_atoms_in_r²SCAN_in_Å_from_the_guest_with_x_along_a_and_y_in_the_plane_of_a_and_b": [["Mo", 0.0, 0.0, 0.0], ["Sb", 1.53, 1.54, 1.58], ["Sb", -1.55, -1.55, 1.55], ["Sb", -1.58, 1.54, -1.53], ["Sb", 1.53, -1.58, -1.54], ["Al", 3.09, 3.09, -0.01], ["Al", 0.01, 3.09, -3.09], ["Al", 3.09, 0.0, -3.1], ["Al", -3.13, -0.05, -3.09], ["Al", 3.09, -0.04, 3.13], ["Al", 3.09, -3.13, 0.05], ["Al", -3.13, 3.1, 0.05], ["Al", -0.05, 3.09, 3.13], ["Al", -3.12, -3.12, -0.01], ["Al", 0.02, -3.12, 3.12], ["Al", -0.05, -3.14, -3.1], ["Al", -3.12, 0.01, 3.12]]}, "notes": {"on all the methods": ["These values are for this defect alone, spread at random, with no clusters or precipitates. The higher concentrations may be far more than the crystal can dissolve.", "A charged defect comes with free carriers or with other defects that balance its charge, and their own scattering is left out, as is any heat that carriers conduct. For a shallow dopant, the free carriers can scatter more than the dopant does.", "The charge's pull on the ions is included only within the supercell. In 16 tests in r²SCAN, carrying it on to 11 Å by Coulomb's law typically raised the added resistivity by about 10% (from −4 to +21%), so it's probably a little low here, unless other charges screen that pull. The rates at the lowest frequencies typically rose by half, and at most nearly threefold, while some others fell. In 56 more tests it moved the lowest resonance by over 10% in about a tenth, and at most by a factor of two.", "Scattering by the defect's spin, or by its hopping between equivalent distortions, is left out.", "Spin–orbit coupling is left out.", "In r²SCAN, the added resistivity at 1e20 per cm³ changes by 0.84% without the finest mesh of wavevectors, by relaxation times, and by 2.1% if the second neighbours' own force constants come from the strain alone.", "The pure crystal's own force constants and scattering rates were calculated once beforehand, in 218 core-hours, which the runs below leave out.", "VASP prints its BRMIX warning once in a charged cell's first, rough run, since that starts from neutral atoms' density. That one is harmless."]}, "run_times": ["r²SCAN relaxation in VASP, 12 runs (64 to 216 atoms): 1,102 to 3,613 s each on 32 vCPUs (AMD EPYC, Intel Xeon).", "r²SCAN relaxation in VASP (64 atoms): 134 s on 16 vCPUs (Intel Xeon).", "r²SCAN force constants in VASP, 3 runs (64 atoms): 840 to 1,652 s each on 16 vCPUs (AMD EPYC).", "the change in the force constants, and the supercell's stability, 4 runs: 1 to 3 s each on 4 vCPUs (AMD EPYC).", "r²SCAN force constants in VASP, 4 runs (216 atoms): 2,384 to 3,903 s each on 32 vCPUs (AMD EPYC, Intel Xeon).", "the T-matrix, and the Boltzmann equation in phono3py, 3 runs: 267 to 416 s each on 16 vCPUs (AMD EPYC, Intel Xeon).", "the scattering's phase shifts, for any resonances, 3 runs: 76 to 97 s each on 16 vCPUs (AMD EPYC, Intel Xeon).", "HSE06 relaxation in VASP (64 atoms): 1,053 s on 32 vCPUs (AMD EPYC).", "HSE06 single point, with the orbitals' phases, in VASP (64 atoms): 321 s on 32 vCPUs (Intel Xeon).", "HSE06 force constants in VASP (64 atoms): 1,577 s on 32 vCPUs (Intel Xeon).", "PBEsol relaxation in VASP (64 atoms): 338 s on 16 vCPUs (Intel Xeon).", "PBEsol force constants in VASP (64 atoms): 493 s on 16 vCPUs (Intel Xeon)."]}